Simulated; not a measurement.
{"film": "amorphous In–Zn oxide (In:Zn = 1:1)", "defect": "an oxygen vacancy", "method": "Plane-wave PAW DFT in VASP 6.6.1, with the potentials In_d, Ga_d_GW, Zn, O and H, at 450 eV, in a periodic amorphous cell of about 72 metal atoms, made self-consistent at the one k-point (¼, ¼, ¼). Each run begins with a rough one in PBEsol, which in a charged cell gives a BRMIX warning, as it starts from neutral atoms. Every run is a single point at a structure that r²SCAN relaxed in our DFT code, in a cell that a learned potential had quenched. A defect's structure is a minimum from a search about one site. It needn't be the lowest there, nor its charge the stable one. The cell has one defect for about 100 O, and a uniform background cancels any charge. Its O are matched to the perfect film's by the least movement, which also names any vacant site, and a distance from the defect is from the nearest of that site and its H. r²SCAN and LAK are meta-GGAs, and HSE06 is a screened hybrid. A hyperfine coupling, as ESR or ENDOR sees it, is between the cell's one unpaired electron and a nucleus, with the atoms at rest, scalar relativity and no spin–orbit coupling. It has an isotropic (Fermi contact) part and a dipolar one, and its principal values include both. The core's polarisation is included for O, and left out for the metals. The nuclear g-factors are 5.586 for ¹H, −0.758 for ¹⁷O, 1.231 for ¹¹⁵In, 1.344 for ⁶⁹Ga and 0.350 for ⁶⁷Zn, from PySCF's table. An atom's spin is that within its own sphere, so the atoms' spins add up to less than one, and H's small sphere holds only about 37% of a neutral H atom's. The spread is the share of the atoms over which the spin lies, by the participation ratio of their spins' sizes. The pattern's standard deviation is that in field of all the ESR lines together, resolved splittings included, from the couplings of all the cell's In, Ga and H, taken as those isotopes, over all directions, at a g of 2 and in a much greater field. It isn't one line's width, and where one nucleus gives most of it, ESR may see separate lines. In, Ga and Zn count as bonded to O within 2.65, 2.35 and 2.5 Å, and to H within 2.45, 2.2 and 2.25, and H to O within 1.3.", "film's_making": "The film is modelled by 7 cubic, periodic and stoichiometric cells of 162 atoms, with no surface and no hydrogen of their own. A learned potential cooled each from a melt, at 10 K/ps from 1,900 to 700 K, at no pressure. 5 more of this film's cells were dropped for beginning to crystallise. r²SCAN relaxed the cells to zero pressure, though a cube keeps a shear stress of about 1 GPa, and aged them: it put a vacancy (neutral, and +2) or a proton at each O, or a hydride beside each metal atom, relaxed, undid that and relaxed again, and kept any form that was over 0.04 eV lower with no O–O or metal–metal bond. A wider search can still find lower ones. A sputtered or ALD film isn't made so, and its structure may differ.", "known_errors": "Such a form is almost never the stable one, and many sites have none. Of about 2,100, 99% lay over the mean of the two neighbouring charges in HSE06, and a neutral H atom by 1.7 to 3.2 eV. In eight small radicals in r²SCAN, each element's largest principal values were on average within 3% of those of PySCF with all electrons. In another, whose spin lies in a p orbital of O, r²SCAN's isotropic part there was 50% too large, and HSE06's 4%. At a Zn with spin in its d shell, the core's term that is left out can exceed the isotropic coupling. In six defects' cells in r²SCAN, four k-points moved the largest isotropic coupling by at most 3%, though in three the gap closed, so a larger cell, which wasn't tried, might not hold the electron so. LAK's and HSE06's values are at r²SCAN's structure, and would differ at their own. No second code has repeated a film.", "lab_check": "Against the largest principal values at ten nuclei, of interstitial Zn in ZnSe, H in CaF₂, muonium in MgO and the radicals ZnH, GaO and InO, HSE06's median miss was 5%, with eight within 30%, which passes our bars of 15% and three quarters. r²SCAN's was 5%, and LAK's 6%. But the only Ga and In among them, in GaO and InO, were 46 and 68% too small in HSE06, 30 and 44% in r²SCAN, and 10 and 12% in LAK. We found no measured coupling of a vacancy, or in a film.", "series": "Hyperfine couplings: oxygen vacancies in amorphous In–Zn oxide (In:Zn = 1:1)", "cell": {"name": "cell 1, site 97", "atoms_with_no_defect": "In36 Zn36 O90", "side_Å": 12.82, "film's_density_g/cm³": 6.32}, "charge": "+1", "metals_about_the_vacant_site_in_the_perfect_film": "In2Zn", "atoms_within_4_Å_of_the_defect_or_described_below,_by_their_numbers_in_this_cell,_xyz_in_Å": "the vacant site: 0.00 0.00 0.00; In 21: 0.26 -1.86 0.73; Zn 57: -1.65 1.16 0.51; In 34: 1.37 1.75 -0.21; O 158: -1.41 0.80 -1.53; O 140: -1.89 -1.95 0.03; O 102: -0.60 2.81 0.13; O 151: 1.52 1.71 1.94; O 117: 3.02 0.29 0.11; O 78: 1.07 1.77 -2.25; In 16: -0.15 0.21 -3.13; In 28: -2.89 -0.72 -1.46; O 81: 0.40 -3.21 -0.97; O 160: -3.42 0.36 0.46; Zn 51: -1.18 2.83 -1.69; O 79: -1.83 1.97 2.38; Zn 37: -0.05 1.54 3.26; O 90: -0.29 -2.42 2.66; Zn 38: 3.30 -1.61 0.23; O 145: 1.47 -0.97 -3.33; O 72: 2.16 -2.88 1.19; Zn 43: -3.24 -1.52 1.42; In 2: 4.85 0.84 -0.80", "about_this_form": ["In r²SCAN this form's highest filled level lies over the conduction edge or within 0.6 eV of it, so in a larger cell the band may take its electrons."], "electrons": "one more than O²⁻, OH⁻, H⁻ and H₂ need", "spin's_spread": {"r²SCAN": 0.049, "LAK": 0.046, "HSE06": 0.038}, "atom_with_the_most_spin_in_its_sphere": {"r²SCAN": "In 21", "LAK": "In 21", "HSE06": "In 21"}, "nuclei,_which_are_any_H_and_the_atoms_with_the_most_spin_or_contact_density": [{"nucleus": "¹¹⁵In of atom 21", "neighbours": "O at 2.09, 2.17, 2.21 and 2.26 Å; nearest metal Zn at 3.01 Å", "from_the_defect_Å": 2.01, "in_the_perfect_film": "O at 2.05, 2.09, 2.15, 2.19 and 2.28 Å; nearest metal Zn at 2.96 Å", "moved_from_there_Å": 0.15, "spin_in_s,_p_and_d": {"r²SCAN": "0.105 0.081 0.002", "LAK": "0.115 0.090 -0.001", "HSE06": "0.124 0.081 0.004"}, "isotropic_coupling_MHz": {"r²SCAN": 3222, "LAK": 3341, "HSE06": 3490}, "principal_values_MHz": {"r²SCAN": [3137, 3140, 3388], "LAK": [3248, 3252, 3522], "HSE06": [3398, 3402, 3670]}}, {"nucleus": "¹⁷O of atom 140", "neighbours_(and_how_many_O_each_metal_has)": "Zn at 1.99 Å (4 O), Zn at 2.07 Å (4 O), In at 2.18 Å (6 O), In at 2.26 Å (4 O)", "from_the_defect_Å": 2.71, "in_the_perfect_film": "Zn at 1.97 Å (4 O), Zn at 2.03 Å (4 O), In at 2.20 Å (6 O), In at 2.28 Å (5 O)", "moved_from_there_Å": 0.18, "spin_in_s,_p_and_d": {"r²SCAN": "0.005 0.058 0.000", "LAK": "0.005 0.061 0.000", "HSE06": "0.006 0.057 0.000"}, "isotropic_coupling_MHz": {"r²SCAN": -43.7, "LAK": -46.3, "HSE06": -46.6}, "principal_values_MHz": {"r²SCAN": [-32.4, -32.6, -66.0], "LAK": [-35.2, -35.5, -68.3], "HSE06": [-35.2, -35.5, -69.2]}}, {"nucleus": "¹⁷O of atom 90", "neighbours_(and_how_many_O_each_metal_has)": "Zn at 2.04 Å (4 O), In at 2.09 Å (4 O), In at 2.21 Å (6 O), In at 2.26 Å (6 O)", "from_the_defect_Å": 3.61, "in_the_perfect_film": "Zn at 2.03 Å (4 O), In at 2.09 Å (5 O), In at 2.19 Å (6 O), In at 2.27 Å (6 O)", "moved_from_there_Å": 0.09, "spin_in_s,_p_and_d": {"r²SCAN": "0.003 0.036 0.000", "LAK": "0.003 0.040 0.000", "HSE06": "0.004 0.035 0.000"}, "isotropic_coupling_MHz": {"r²SCAN": -27.4, "LAK": -28.9, "HSE06": -28.9}, "principal_values_MHz": {"r²SCAN": [-20.2, -20.3, -41.6], "LAK": [-21.5, -21.7, -43.6], "HSE06": [-21.7, -21.8, -43.1]}}, {"nucleus": "⁶⁷Zn of atom 57", "neighbours": "O at 1.95, 1.99, 2.04 and 2.09 Å; nearest metal Zn at 2.80 Å", "from_the_defect_Å": 2.08, "in_the_perfect_film": "O at 1.95, 1.96, 2.00 and 2.04 Å; nearest metal Zn at 3.03 Å", "moved_from_there_Å": 0.17, "spin_in_s,_p_and_d": {"r²SCAN": "0.004 0.006 0.006", "LAK": "0.002 0.006 0.008", "HSE06": "0.004 0.007 0.005"}, "isotropic_coupling_MHz": {"r²SCAN": 16.3, "LAK": 10.6, "HSE06": 18.1}, "principal_values_MHz": {"r²SCAN": [13.9, 14.5, 20.4], "LAK": [8.0, 8.6, 15.3], "HSE06": [15.8, 16.2, 22.2]}}, {"nucleus": "¹¹⁵In of atom 34", "neighbours": "O at 2.06, 2.15, 2.18, 2.23 and 2.26 Å; nearest metal Zn at 3.03 Å", "from_the_defect_Å": 2.23, "in_the_perfect_film": "O at 2.11, 2.13, 2.18, 2.20, 2.25 and 2.40 Å; nearest metal Zn at 3.03 Å", "moved_from_there_Å": 0.14, "spin_in_s,_p_and_d": {"r²SCAN": "0.006 0.005 0.004", "LAK": "0.005 0.004 0.005", "HSE06": "0.007 0.006 0.004"}, "isotropic_coupling_MHz": {"r²SCAN": 196, "LAK": 134, "HSE06": 203}, "principal_values_MHz": {"r²SCAN": [185, 187, 214], "LAK": [123, 125, 154], "HSE06": [191, 193, 224]}}, {"nucleus": "¹¹⁵In of atom 2", "neighbours": "O at 2.07, 2.11, 2.12, 2.17 and 2.32 Å; nearest metal Zn at 3.05 Å", "from_the_defect_Å": 4.99, "in_the_perfect_film": "O at 2.07, 2.11, 2.12, 2.19 and 2.29 Å; nearest metal Zn at 3.00 Å", "moved_from_there_Å": 0.12, "spin_in_s,_p_and_d": {"r²SCAN": "0.002 0.001 0.001", "LAK": "0.002 0.001 0.001", "HSE06": "0.002 0.001 0.001"}, "isotropic_coupling_MHz": {"r²SCAN": 65.7, "LAK": 53.2, "HSE06": 59.2}, "principal_values_MHz": {"r²SCAN": [63.8, 64.2, 69.0], "LAK": [51.1, 51.5, 57.0], "HSE06": [57.3, 57.7, 62.6]}}], "ESR_pattern's_standard_deviation_mT": {"whole": {"r²SCAN": 331.7, "LAK": 343.5, "HSE06": 359.1}, "without_the_nucleus_that_adds_most": {"r²SCAN": 24.3, "LAK": 17.1, "HSE06": 23.9}}, "run_times": ["r²SCAN single point with spin, and hyperfine couplings, in VASP (161 atoms): 1,849 s on 16 vCPUs (AMD EPYC).", "LAK single point with spin, and hyperfine couplings, in VASP (161 atoms): 2,795 s on 16 vCPUs (AMD EPYC).", "HSE06 single point with spin, and hyperfine couplings, in VASP (161 atoms): 1,844 s on 32 vCPUs (Intel Xeon)."]}